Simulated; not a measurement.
{"formula": "Sr2CuAuAs2", "space_group": "P-6m2", "property": "plasma frequency and Fermi velocity", "method": {"name": "r²SCAN", "program": "The DFT code and BoltzTraP2 26.3.1", "known_error": "In our tests on 28 metals, its plasma frequencies missed the measured ones by 13% in the median and were mostly too high, most of all in the magnets Fe and FeSn, at 1.7 and 2.6 times the measured."}, "caution": "Some of these results are doubtful; see the notes after them.", "values": {"plasma_frequency_eV": null, "rms_fermi_velocity_1e5_m_per_s": null, "resistivity_times_mean_free_path_1e-16_ohm_m2": null}, "structure": {"cell": {"a": 4.388, "c": 8.526}, "sites": [["Sr", "2g", 0, 0, 0.2473], ["Cu", "1c", "1/3", "2/3", 0], ["Au", "1f", "2/3", "1/3", 0.5], ["As", "1d", "1/3", "2/3", 0.5], ["As", "1e", "2/3", "1/3", 0]], "relaxed_in": "r²SCAN", "starting_structure": "a calculated one from the Open Quantum Materials Database"}, "ground_state": {"method": "r²SCAN", "program": "dft", "energy_above_hull_meV_per_atom": 21, "magnetic_order": "none"}, "notes_on_the_results": {"notes": ["BoltzTraP2 interpolated the bands from 288 irreducible k-points. The sums over the Fermi surface are at 300 K, without spin–orbit coupling. The plasma frequency is Drude's, unscreened. All electrons are taken to have one mean free path λ, which isn't calculated. Correlations that make electrons heavier are left out. The figures below failed a check, so they are only a guide, and aren't given as values.", "The plasma frequency is 0.73 eV in the ab plane and 0.18 along c, with a root mean square of 0.61. The root-mean-square velocity is 4.82 × 10⁵ m/s. On their own k-mesh, these sums have 0.014 states per eV and atom at the Fermi level.", "The resistivity times λ is 548 × 10⁻¹⁶ Ω m² in the ab plane and 4100 along c, with a harmonic mean of 770. A product of over 999 isn't given as a value, since it is only rough, and the k-mesh's noise can make it far too low.", "With under 0.02 states per eV and atom at the Fermi level the sums are unsure, since the k-meshes may miss or misjudge such small pockets of carriers.", "A plasma frequency under 0.2 eV may be mostly the k-mesh's noise."]}, "run_times": {"this_property": ["r²SCAN single point with band energies, 2 runs (6 atoms, 405 k-points): 23 s (bands at 64 k-points) and 28 s (bands at 135 k-points) on 4 vCPUs (AMD EPYC).", "r²SCAN single point with band energies, 3 runs (6 atoms, 405 k-points): from 13 s (bands at 288 k-points) to 15 s (bands at 320 k-points) on 16 vCPUs (AMD EPYC), summing to 41 s.", "BoltzTraP2, band interpolation and Boltzmann transport, 3 runs (6 atoms, 4 bands): from 2 s (288 irreducible k-points) to 4 s (135 irreducible k-points) on 4 vCPUs (AMD EPYC), summing to 10 s.", "Together these used 15 vCPU-minutes."]}}